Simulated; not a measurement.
{"formula": "Sc6PdCu5", "space_group": "Cmmm", "property": "electric field gradients and quadrupole couplings", "method": {"name": "r²SCAN", "program": "dft", "known_error": "In our tests on 74 crystals, 83 quadrupole couplings of various elements lay typically 10% from the measured ones, and within 25% four times in five, though small ones can be far off."}, "caution": "Some of these results are doubtful; see the notes after them.", "values": {"sites": null}, "structure": {"cell": {"a": 4.58, "b": 13.76, "c": 6.517}, "sites": [["Sc", "4k", 0, 0, 0.2523], ["Sc", "8n", 0, 0.332, 0.2517], ["Pd", "2b", 0.5, 0, 0], ["Cu", "2c", 0.5, 0, 0.5], ["Cu", "4i", 0, 0.1672, 0], ["Cu", "4j", 0, 0.1642, 0.5]], "relaxed_in": "r²SCAN", "starting_structure": "a calculated one from the Alexandria database"}, "ground_state": {"method": "r²SCAN", "program": "dft", "energy_above_hull_meV_per_atom": 0, "magnetic_order": "none"}, "notes_on_the_results": {"notes": ["The gradients are for atoms at rest. Vzz is the tensor's principal value of largest size, in 10²¹ V/m², and η its asymmetry. C_Q is the size of eQVzz/h, for ⁶³Cu, which has spin 3/2 and Q = −220 mb (Stone, IAEA, INDC(NDS)-0833, 2021). A site's number counts its element's sites in the structure's order. None is given as a value, since a gradient at Cu didn't settle.", "At Cu1, Vzz = +1.10 along c and η = 0.11, so ⁶³Cu has C_Q = 5.85 MHz and its NQR line at 2.93 MHz.", "The gradient at Cu2 didn't settle, since its Vzz of about −0.37 changes by 0.19 on a coarser mesh of k-points.", "The gradient at Cu3 didn't settle, since its Vzz of about −0.10 changes by 0.07 on a coarser mesh of k-points.", "By Löwdin's projections, Cu1's d orbitals hold 9.69 electrons, and dxy + dx²−y² − (dxz + dyz)/2 − dz² is 0.00, with z along the axis of Vzz. These counts move charge from anions to cations, so they compare only between sites with like neighbours, and to about 0.03 electron. A positive imbalance makes Vzz more positive, but uneven p orbitals, which aren't counted, often outweigh it.", "Vzz at other sites: Sc1 +0.47, Sc2 −0.23, Pd −1.10. Vzz at Sc2 and Pd is unsure, since it changes much with the k-points.", "At another element's site that isn't called unsure, a coarser mesh of k-points may change the gradient by up to a quarter, or by 0.04 × 10²¹ V/m² where it is small."]}, "run_times": {"this_property": ["r²SCAN single point with electric field gradients (12 atoms, 900 k-points): 19 s on 16 vCPUs (AMD EPYC).", "r²SCAN single point with electric field gradients (12 atoms, 432 k-points): 66 s on 4 vCPUs (Intel Xeon).", "r²SCAN single point (12 atoms, 432 k-points): 91 s on 4 vCPUs (Intel Xeon).", "Together these used 16 vCPU-minutes."]}}